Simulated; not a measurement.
{"formula": "TeO2", "space_group": "P2_12_12_1", "property": "thermal expansion", "method": {"name": "the quasi-harmonic approximation to first order (Grüneisen's relation), by finite displacements in r²SCAN", "program": "The DFT code for the forces and stresses, with our own scripts for the phonons and their sums", "known_error": "In our test of r²SCAN on 31 insulators without moments, mostly simple and all bonded in three dimensions, the mean coefficient near 300 K was typically 9% from the measured one, and nine in ten were within 20%, while the seven whose axes were compared, all uniaxial, were typically 1 × 10⁻⁶/K off along an axis and 4 at worst, which a crystal that expands more may exceed."}, "notes": ["The phonons are frozen waves at 3 special wavevectors, in supercells of up to 48 atoms, with the crystal pulled and pushed by up to 0.8%.", "The modes and the stiffness are kept as at 0 K, so above 300 K a real crystal's coefficient usually rises further than these do.", "The full quasi-harmonic approximation, which lets the crystal soften as it swells, tends to overshoot in insulators. Here the full approximation takes each frequency as a straight line in the strain. In our test on seven cubic crystals, a fifth to a third of its rise over the first-order value came from that simplification.", "The listed modes are at the volume of 0 K, and their Grüneisen parameters are for pressure from all sides. A single mode's is less sure than a group's, above all at a low frequency.", "Left out are defects, melting and other changes of phase, and any anharmonicity beyond the modes' shift with strain.", "A mean coefficient is over the directions, and at one temperature unless a range is named. The bulk moduli are Reuss's bound. Those at 0 and 300 K are the static lattice's at those temperatures' volumes, so they have only the softening that comes from swelling. The modes are grouped by frequency, and their Grüneisen parameters are weighted by heat capacity. Those, the thermal pressures and any compliances are at the volume of 0 K with zero-point motion, and the mean coefficient is the thermal pressure over three times the modulus there.", "Wavevectors q are in the reciprocal axes of the conventional cell.", "The values leave out spin–orbit coupling.", "The remaining notes are on the crystal's structure and ground state.", "The gap in r²SCAN is typically 20 to 30% too narrow, by our tests.", "With spin–orbit coupling a gap in r²SCAN is usually too narrow, so it needn't be nearer the real one than the gap without."], "caution": "Some of these results are doubtful; see the notes after them.", "structure": {"cell": {"a": 4.433, "b": 4.882, "c": 8.785}, "sites": [["Te", "4a", 0.1184, 0.0321, 0.3975], ["O", "4a", 0.1712, 0.2464, 0.2246], ["O", "4a", 0.2252, 0.3572, 0.5397]], "relaxed_in": "r²SCAN", "starting_structure": "a measured one from the Crystallography Open Database"}, "values": {"mean_linear_expansion_at_300_K_1e-6_per_K": 16.9, "expansion_by_axis_at_300_K_1e-6_per_K": {"a": 13.5, "b": 31, "c": 6.5}, "thermal_pressure_by_axis_at_300_K_MPa_per_K": {"a": 1.0, "b": 1.9, "c": 1.2}, "compliances_at_0_K_per_TPa": {"S11": 17.7, "S22": 24.6, "S33": 26.7, "S12": -0.87, "S13": -2.35, "S23": -12.2}, "mean_linear_expansion_by_temperature_1e-6_per_K": {"100 K": 11.5, "200 K": 15.3, "300 K": 16.9, "400 K": 17.6, "500 K": 18.0, "700 K": null, "1000 K": null, "1300 K": null}, "mean_linear_expansion_from_300_to_1000_K_1e-6_per_K": null, "fully_quasi_harmonic_expansion_at_300_K_1e-6_per_K": 19.0, "mean_gruneisen_parameter_at_300_K": 0.65, "mean_frequency_by_third_of_the_modes_cm-1": {"lowest": 107, "middle": 270, "highest": 617}, "gruneisen_parameter_by_third_of_the_modes": {"lowest": 1.1, "middle": 0.3, "highest": 0.4}, "part_of_mean_expansion_by_third_of_the_modes_1e-6_per_K": {"lowest": 11.7, "middle": 3.0, "highest": 2.2}, "thermal_pressure_at_300_K_MPa_per_K": 1.3, "zero_point_swelling_percent_of_volume": 0.8, "volume_at_300_K_Å3_per_atom": 16.14, "density_at_300_K_g_per_cm3": 5.47, "static_bulk_modulus_GPa": 28, "bulk_modulus_at_0_K_GPa": 26, "bulk_modulus_at_300_K_GPa": 24, "heat_capacity_at_constant_pressure_at_300_K_J_per_K_mol_atoms": 19.8, "specific_heat_at_300_K_J_per_g_K": 0.372, "calculated_wavevectors": [{"at": "q = (0, 1/4, 1/4)", "percent_of_zone": 25.0, "modes_as_cm-1_and_gruneisen_parameter": [[34, 2.4], [39, 1.2], [51, 1.5], [54, 1.1], [74, 2.1], [89, 2.0], [123, 0.9], [137, 1.0], [140, 0.5], [151, 0.4], [159, 0.5], [162, 0.5], [174, 0.25], [194, 0.21], [208, 0.18], [213, 0.16], [254, 0.42], [272, 0.47], [288, 0.18], [305, 0.16], [314, 0.28], [322, 0.25], [342, 0.47], [359, 0.37], [420, 0.5], [425, 0.44], [440, 0.77], [498, 0.72], [609, 0.08], [613, 0.08], [660, 0.35], [668, 0.31], [730, 0.0], [757, -0.02], [794, 0.06], [805, 0.08]]}, {"at": "q = (1/4, 1/4, 1/4)", "percent_of_zone": 50.0, "modes_as_cm-1_and_gruneisen_parameter": [[48, 1.3], [54, 1.2], [63, 1.5], [78, 1.5], [79, 1.2], [96, 1.8], [118, 0.9], [130, 0.6], [138, 0.9], [154, 0.6], [164, 0.7], [168, 0.6], [182, 0.34], [192, 0.16], [204, 0.32], [212, 0.27], [250, 0.31], [261, 0.3], [287, 0.29], [297, 0.26], [317, 0.27], [324, 0.35], [343, 0.44], [360, 0.38], [424, 0.74], [433, 0.75], [441, 0.76], [463, 0.71], [621, 0.12], [635, 0.16], [659, 0.28], [666, 0.28], [736, 0.01], [755, 0.02], [783, 0.02], [796, 0.06]]}, {"at": "q = (1/2, 1/4, 1/4)", "percent_of_zone": 25.0, "modes_as_cm-1_and_gruneisen_parameter": [[56, 1.5], [56, 1.5], [81, 1.4], [81, 1.4], [95, 1.1], [95, 1.1], [119, 1.0], [119, 1.0], [147, 0.7], [147, 0.7], [174, 0.62], [174, 0.62], [189, 0.28], [189, 0.28], [211, 0.5], [211, 0.5], [249, 0.3], [249, 0.3], [292, 0.3], [292, 0.3], [323, 0.35], [323, 0.35], [355, 0.43], [355, 0.43], [423, 0.81], [423, 0.81], [436, 0.73], [436, 0.73], [639, 0.19], [639, 0.19], [661, 0.25], [661, 0.25], [744, 0.03], [744, 0.03], [784, 0.01], [784, 0.01]]}]}, "measured": ["Measured on TeO2 (paratellurite, P41212): Grüneisen parameter 0.9 (298 K).", "Measured on TeO2 (P43212): Grüneisen parameter 0.9 (295 K, from thermal expansion and heat capacity).", "Measured on TeO2 (tetragonal, P41212): bulk modulus 43.22 GPa (298 K, isothermal, Hill average from single-crystal constants, ultrasonic pulse).", "Measured on TeO2 (paratellurite, P41212): bulk modulus 45 GPa (298 K, adiabatic).", "Measured on TeO2 (tetragonal, P41212): bulk modulus 44.4 GPa.", "Measured on TeO2 (phase not stated): density 5.91 g/cm³ (one of two forms listed, form not named).", "Measured on TeO2 (α (paratellurite), P41212): density 6 g/cm³ (single crystal).", "Measured on TeO2 (P41212): density 5.75 g/cm³.", "Measured on TeO2 (tetragonal, P41212): heat capacity 63.99 J/(mol K), or 21.33 J/(K·mol of atoms) (298 K).", "Measured on TeO2 (tetragonal, P41212): heat capacity 64.06 J/(mol K) (298 K).", "Measured on TeO2 (P41212): heat capacity 15.268 cal/(mol K), or 21.294 J/(K·mol of atoms) (298 K).", "Measured on TeO2 (amorphous): linear thermal expansion coefficient 17 10⁻⁶/K.", "Measured on TeO2 (amorphous): linear thermal expansion coefficient 15.5 10⁻⁶/K (glass, below glass transition).", "Measured on TeO2 (paratellurite, P41212): linear thermal expansion coefficient 5.5 10⁻⁶/K (single crystal, along c, 293 K).", "Measured on TeO2 (amorphous): linear thermal expansion coefficient 15.5 10⁻⁶/K.", "Measured on TeO2 (tetragonal, P41212): linear thermal expansion coefficient 4.9 10⁻⁶/K (single crystal, along c).", "Measured: volume 15.23 Å³/atom (diffraction)."], "ground_state": {"method": "r²SCAN", "program": "dft", "energy_above_hull_meV_per_atom": 0, "magnetic_order": "none"}, "notes_on_the_results": {"notes": ["As a check, a set that samples the zone more coarsely (4 special wavevectors, in supercells of up to 24 atoms) gives a mean coefficient of 16.8 × 10⁻⁶/K and a mean Grüneisen parameter of 0.65. Along an axis the two sets' coefficients differ by up to 1.4 × 10⁻⁶/K. Both sets were chosen from the lattice alone, since none of the learned potentials could guide the choice.", "By 700 K its length along an axis has changed by over 1.7%, beyond which this first-order theory isn't trusted. At face value, and if the crystal stays solid, its mean coefficients in 10⁻⁶/K are 18.4 at 700 K, 18.6 at 1000 K, 18.7 at 1300 K and an average of 18.2 from 300 to 1000 K, none of which is counted as a result.", "In the coarser set of wavevectors, the Grüneisen parameters of the groups of modes differ by up to 0.02, and their mean frequencies by up to 1%.", "Modes with a negative Grüneisen parameter cancel under 1% of what the rest adds to the mean coefficient. In the coarser set that share is 0%.", "In DFT the crystal has no imaginary mode at the wavevectors that were calculated for these numbers, at the volume that it has at rest. But in the learned potentials PET-OMAD, PET-MAD and PET-OMat, which relax the structure in place of DFT, the crystal doesn't keep its structure in PET-OMAD, and has imaginary modes of 28i and 24i cm⁻¹ at rest or under a slight strain in PET-MAD and PET-OMat. None of the distortions that DFT tried, frozen in with nothing relaxed, lowers its energy noticeably. If it has a very soft mode after all, so few wavevectors miss what that adds.", "A separate calculation of its harmonic spectrum, by frozen waves, found no imaginary mode at its own wavevectors."]}, "run_times": {"this_property": ["The learned potential PET-OMAD, relaxation (12 atoms): 12 s on 4 vCPUs (Intel Xeon).", "The learned potential PET-MAD, relaxation, and quasi-harmonic phonons in supercells (12-atom unit cell): 2.3 min on 4 vCPUs (Intel Xeon).", "The learned potential PET-OMat, relaxation, and quasi-harmonic phonons in supercells (12-atom unit cell): 83 s on 4 vCPUs (AMD EPYC).", "The learned potential PET-MAD, search for soft phonons and shears in small supercells, with nothing relaxed (12-atom unit cell, 8 irreducible q-points): 29 s on 4 vCPUs (AMD EPYC).", "The learned potential PET-OMat, search for soft phonons and shears in small supercells, with nothing relaxed (12-atom unit cell, 8 irreducible q-points): 22 s on 4 vCPUs (AMD EPYC).", "r²SCAN single point, 599 runs: from 9 s (24 atoms, 36 k-points) to 41 s (48 atoms, 3×3×3 k-mesh) on 16 vCPUs (AMD EPYC), summing to 3.5 h.", "r²SCAN single point, 90 runs: from 11 s (12 atoms, 120 k-points) to 30 s (24 atoms, 24 k-points) on 4 vCPUs (AMD EPYC), summing to 31 min.", "Together these used 58 vCPU-hours."]}}